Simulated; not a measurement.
{"formula": "Mg4CuAg2", "space_group": "R-3m", "property": "plasma frequency and Fermi velocity", "method": {"name": "r²SCAN", "program": "The DFT code and BoltzTraP2 26.3.1", "known_error": "In our tests on 28 metals, its plasma frequencies missed the measured ones by 13% in the median and were mostly too high, most of all in the magnets Fe and FeSn, at 1.7 and 2.6 times the measured."}, "notes": ["BoltzTraP2 interpolated the bands from 396 irreducible k-points. The sums over the Fermi surface are at 300 K, without spin–orbit coupling. The plasma frequency is Drude's, unscreened. All electrons are taken to have one mean free path λ, which isn't calculated. Correlations that make electrons heavier are left out."], "structure": {"cell": {"a": 4.58, "c": 21.948}, "sites": [["Mg", "6c", 0, 0, 0.1266], ["Mg", "6c", 0, 0, 0.3784], ["Cu", "3a", 0, 0, 0], ["Ag", "6c", 0, 0, 0.2544]], "relaxed_in": "r²SCAN", "starting_structure": "a calculated one from the Alexandria database"}, "values": {"plasma_frequency_eV": 6.1, "rms_fermi_velocity_1e5_m_per_s": 9.72, "resistivity_times_mean_free_path_1e-16_ohm_m2": 13.7, "lowest_plasma_frequency_eV": 4.7, "highest_plasma_frequency_eV": 6.7, "resistivity_times_mean_free_path_along_best_axis_1e-16_ohm_m2": 11.7, "resistivity_times_mean_free_path_along_worst_axis_1e-16_ohm_m2": 21.3}, "ground_state": {"method": "r²SCAN", "program": "dft", "energy_above_hull_meV_per_atom": 73, "magnetic_order": "none"}, "notes_on_the_results": {"notes": ["The plasma frequency is 6.70 eV in the ab plane and 4.70 along c, with a root mean square of 6.10. On their own k-mesh, these sums have 0.29 states per eV and atom at the Fermi level.", "The resistivity times λ is 11.7 × 10⁻¹⁶ Ω m² in the ab plane and 21.3 along c, with a harmonic mean of 13.7."]}, "run_times": {"this_property": ["r²SCAN single point with band energies, 2 runs (7 atoms, 392 k-points): 11 s (bands at 58 k-points) and 18 s (bands at 168 k-points) on 4 vCPUs (AMD EPYC).", "r²SCAN single point with band energies, 3 runs (7 atoms, 392 k-points): from 8 s (bands at 396 k-points) to 9 s (bands at 320 k-points) on 16 vCPUs, summing to 25 s.", "BoltzTraP2, band interpolation and Boltzmann transport, 3 runs (7 atoms, 5 bands): from 8 s (58 irreducible k-points) to 13 s (396 irreducible k-points) on 4 vCPUs (AMD EPYC), summing to 29 s.", "Together these used 11 vCPU-minutes."]}}